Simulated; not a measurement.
{"formula": "Ba2AlSb2", "space_group": "Ibam", "property": "relaxed structure and formation energy", "method": {"name": "r²SCAN+rVV10", "program": "dft"}, "notes": ["A learned potential took the relaxation's first steps, and DFT finished it. No distortion of lower symmetry was looked for, except any that an order of spins or orbitals brings, so the crystal may be unstable against one.", "The values with spin–orbit coupling rest on a further run, with no atom moved. All the others leave it out.", "The hull is built from a list of measured and predicted phases of these elements, in the same method. Most of those were relaxed by a learned potential and then loosely by DFT, which in a few left the potential's cell as it was.", "The states at the Fermi level are averaged over about 0.1 eV.", "The formation energy is relative to bcc Ba, fcc Al and rhombohedral Sb.", "Our list of phases has no other structure of this formula, so none was compared."], "structure": {"cell": {"a": 7.219, "b": 14.234, "c": 7.035}, "sites": [["Ba", "8j", 0.1942, 0.36, 0], ["Al", "4a", 0, 0, 0.25], ["Sb", "8j", 0.2046, 0.1123, 0]], "relaxed_in": "r²SCAN+rVV10", "before_relaxation": {"source": "a calculated one from the Alexandria database", "space_group": "Ibam", "cell": {"a": 7.291, "b": 14.374, "c": 7.116}, "sites": [["Ba", "8j", 0.1952, 0.3605, 0], ["Al", "4a", 0, 0, 0.25], ["Sb", "8j", 0.2044, 0.1123, 0]]}}, "values": {"formation_energy_eV_per_atom": -0.948, "energy_above_hull_meV_per_atom": 111, "cohesive_energy_eV_per_atom": 3.71, "band_gap_eV": 0.0, "states_at_fermi_level_per_eV_per_atom": 0.56, "unenhanced_sommerfeld_coefficient_mJ_per_K2_per_mol_of_atoms": 1.32, "density_g_per_cm3": 5.01, "volume_Å3_per_atom": 36.14, "magnetic_order": "none", "formation_energy_with_spin_orbit_eV_per_atom": -0.949, "band_gap_with_spin_orbit_eV": 0.0, "states_at_fermi_level_with_spin_orbit_per_eV_per_atom": 0.56, "dimensions_of_bonding": 3, "is_polar": false, "nearest_neighbours_Å": {"Al–Sb": 2.8, "Ba–Al": 3.45}, "neighbours": {"Ba": "2 Al at 3.45 Å and 6 Sb at 3.53 to 3.71 Å", "Al": "4 Sb at 2.80 Å and 4 Ba at 3.45 Å", "Sb": "2 Al at 2.80 Å (78° apart) and 6 Ba at 3.53 to 3.71 Å"}, "shortest_distances_of_other_pairs_Å": {"Al–Al": 3.52}, "lowest_mixture_of_other_formulas": [{"formula": "Ba3AlSb3", "space_group": "Cmce", "share_of_atoms": 0.933, "formation_energy_eV_per_atom": -1.136, "structure_is_from": "the Materials Project"}, {"formula": "Al", "share_of_atoms": 0.067}], "energy_above_that_mixture_meV_per_atom": 111}, "notes_on_the_results": {"notes": ["No moments survive from a start with parallel spins."], "on_the_method": {"known_error": "On compounds with a large volume per atom in our tests, it missed measured formation enthalpies by 0.06 eV per atom and volumes by 1.7% on average. Its competing phases and elements may have used any of our builds. Put on one zero, their energies agreed within 0.13 meV per atom in nine of ten, but about one magnetic run in fifty ended in another state."}}, "run_times": {"relaxation_and_ground_state": ["The learned potential PET-MAD, first guess at the structure, which DFT may not use (10 atoms): 10 s on 4 vCPUs (Intel Xeon).", "r²SCAN+rVV10 single point, 2 runs (10 atoms): 8 s (96 k-points, light settings) and 15 s (32 k-points, spin-polarised) on 4 vCPUs (AMD EPYC).", "r²SCAN+rVV10 single point (10 atoms, 96 k-points, spin-polarised, light settings): 5 s on 16 vCPUs (AMD EPYC).", "r²SCAN+rVV10 relaxation, 2 runs (10 atoms): 11 s (135 k-points, 6 steps) and 13 s (245 k-points, 2 steps) on 16 vCPUs (AMD EPYC).", "r²SCAN+rVV10 single point with band energies (10 atoms, 128 k-points, bands at 115 k-points): 14 s on 16 vCPUs (Intel Xeon).", "r²SCAN+rVV10 single point with density of states (10 atoms, 48 k-points, 384-point k-mesh for the density of states): 12 s on 16 vCPUs (AMD EPYC).", "r²SCAN+rVV10+SOC single point with density of states (10 atoms, 48 k-points, 384-point k-mesh for the density of states): 19 s on 16 vCPUs (AMD EPYC).", "Together these used 22 vCPU-minutes."]}}